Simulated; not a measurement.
{"series": "Ions by the loss of NH2 from TiCl(NH2)ₙ, in the gas", "what_changes": "the number of NH2 ligands, n", "about": "These values are gathered from the members' own records, and the series may have further members that aren't given here. A pair of members is compared in the methods that have both. The methods disagree on it if two put it in opposite orders, each by more than any stated margin, and it's otherwise too close to tell if one is within that margin. Signs are counted likewise. A percentage is null where the mean size is within the margin. Agreement between methods doesn't show that they're right.", "quantities": [{"quantity": "the threshold at 0 K of dissociative attachment, with the electron on what is lost, in eV", "methods_and_checks": ["A threshold is the least energy that an electron has to bring for the parts at rest, with no barrier or resonance calculated, and a negative one means that the step gives out energy. Single points in PySCF, in a triple-zeta basis with diffuse functions (quadruple zeta for CCSD(T)), on ωB97X-D3(BJ) structures, with a shared spin–orbit shift and, unless the value is vertical, zero-point energy. A member may never have been made. Each ion has the lowest form that any start reached. Other isomers weren't searched for, and may lie lower. Thresholds of attachment aren't checked against measurements."], "members": [{"member": "e⁻ + TiCl(NH2) → TiCl + NH2⁻", "ωB97M-V": 3.36, "PBE0-D3(BJ)": 3.38, "r²SCAN-D4": 3.4, "B2GP-PLYP-D3(BJ)": 3.41, "CCSD(T)": 3.48}, {"member": "e⁻ + TiCl(NH2)2 → TiCl(NH2) + NH2⁻", "ωB97M-V": 3.3, "PBE0-D3(BJ)": 3.4, "r²SCAN-D4": 3.47, "B2GP-PLYP-D3(BJ)": 3.38, "CCSD(T)": 3.46}, {"member": "e⁻ + TiCl(NH2)3 → TiCl(NH2)2 + NH2⁻", "ωB97M-V": 2.75, "PBE0-D3(BJ)": 2.91, "r²SCAN-D4": 3.08, "B2GP-PLYP-D3(BJ)": 3.01, "CCSD(T)": 3.01}], "agreement": {"margin": 0.05, "all methods": {"on_each_member's_sign": {"agree": 3, "disagree": 0}, "on_each_pair's_order": {"agree": 2, "disagree": 1}}, "PBE0-D3(BJ) against ωB97M-V": {"on_each_member's_sign": {"agree": 3, "disagree": 0}, "on_each_pair's_order": {"agree": 2, "disagree": 0, "too_close_to_tell": 1}, "mean_difference": 0.0933, "mean_absolute_difference_as_percent_of_the_mean_size": 3.0, "mean_absolute_difference_in_changes_between_members_as_percent_of_their_mean_size": 23.0}, "r²SCAN-D4 against ωB97M-V": {"on_each_member's_sign": {"agree": 3, "disagree": 0}, "on_each_pair's_order": {"agree": 2, "disagree": 1}, "mean_difference": 0.18, "mean_absolute_difference_as_percent_of_the_mean_size": 5.7, "mean_absolute_difference_in_changes_between_members_as_percent_of_their_mean_size": 47.5}, "B2GP-PLYP-D3(BJ) against ωB97M-V": {"on_each_member's_sign": {"agree": 3, "disagree": 0}, "on_each_pair's_order": {"agree": 2, "disagree": 0, "too_close_to_tell": 1}, "mean_difference": 0.13, "mean_absolute_difference_as_percent_of_the_mean_size": 4.1, "mean_absolute_difference_in_changes_between_members_as_percent_of_their_mean_size": 34.4}, "CCSD(T) against ωB97M-V": {"on_each_member's_sign": {"agree": 3, "disagree": 0}, "on_each_pair's_order": {"agree": 2, "disagree": 0, "too_close_to_tell": 1}, "mean_difference": 0.18, "mean_absolute_difference_as_percent_of_the_mean_size": 5.7, "mean_absolute_difference_in_changes_between_members_as_percent_of_their_mean_size": 23.0}}}, {"quantity": "the threshold at 0 K of dissociative ionisation, in eV", "methods_and_checks": ["A threshold is the least energy that an electron has to bring for the parts at rest, with no barrier or resonance calculated, and a negative one means that the step gives out energy. Single points in PySCF, in a triple-zeta basis with diffuse functions (quadruple zeta for CCSD(T)), on ωB97X-D3(BJ) structures, with a shared spin–orbit shift and, unless the value is vertical, zero-point energy. A member may never have been made. Each ion has the lowest form that any start reached. Other isomers weren't searched for, and may lie lower. The check that follows covers only the members that are marked as within it. On 16 measured thresholds of dissociative ionisation (of halomethanes, three hydrides and three carbonyls), ωB97M-V is off by a mean of 0.25 eV (2.1%), which passes the limit of 3% that was set beforehand, as do its trends."], "members": [{"member": "e⁻ + TiCl(NH2) → TiCl⁺ + NH2 + 2 e⁻", "ωB97M-V": 10.94, "PBE0-D3(BJ)": 10.98, "r²SCAN-D4": 11.11, "B2GP-PLYP-D3(BJ)": 11.01, "CCSD(T)": 11.2}, {"member": "e⁻ + TiCl(NH2)2 → TiCl(NH2)⁺ + NH2 + 2 e⁻", "ωB97M-V": 11.15, "PBE0-D3(BJ)": 11.09, "r²SCAN-D4": 11.11, "B2GP-PLYP-D3(BJ)": 11.18, "CCSD(T)": 11.36}, {"member": "e⁻ + TiCl(NH2)3 → TiCl(NH2)2⁺ + NH2 + 2 e⁻", "ωB97M-V": 10.79, "PBE0-D3(BJ)": 10.68, "r²SCAN-D4": 10.62, "B2GP-PLYP-D3(BJ)": 10.74, "CCSD(T)": 10.91}], "agreement": {"margin": 0.05, "all methods": {"on_each_member's_sign": {"agree": 3, "disagree": 0}, "on_each_pair's_order": {"agree": 2, "disagree": 0, "too_close_to_tell": 1}}, "PBE0-D3(BJ) against ωB97M-V": {"on_each_member's_sign": {"agree": 3, "disagree": 0}, "on_each_pair's_order": {"agree": 3, "disagree": 0}, "mean_difference": -0.0433, "mean_absolute_difference_as_percent_of_the_mean_size": 0.6, "mean_absolute_difference_in_changes_between_members_as_percent_of_their_mean_size": 41.7}, "r²SCAN-D4 against ωB97M-V": {"on_each_member's_sign": {"agree": 3, "disagree": 0}, "on_each_pair's_order": {"agree": 2, "disagree": 0, "too_close_to_tell": 1}, "mean_difference": -0.0133, "mean_absolute_difference_as_percent_of_the_mean_size": 1.2, "mean_absolute_difference_in_changes_between_members_as_percent_of_their_mean_size": 94.4}, "B2GP-PLYP-D3(BJ) against ωB97M-V": {"on_each_member's_sign": {"agree": 3, "disagree": 0}, "on_each_pair's_order": {"agree": 3, "disagree": 0}, "mean_difference": 0.0167, "mean_absolute_difference_as_percent_of_the_mean_size": 0.5, "mean_absolute_difference_in_changes_between_members_as_percent_of_their_mean_size": 33.3}, "CCSD(T) against ωB97M-V": {"on_each_member's_sign": {"agree": 3, "disagree": 0}, "on_each_pair's_order": {"agree": 3, "disagree": 0}, "mean_difference": 0.197, "mean_absolute_difference_as_percent_of_the_mean_size": 1.8, "mean_absolute_difference_in_changes_between_members_as_percent_of_their_mean_size": 38.9}}}, {"quantity": "the threshold at 0 K of dissociative attachment, with the electron on what remains, in eV", "methods_and_checks": ["A threshold is the least energy that an electron has to bring for the parts at rest, with no barrier or resonance calculated, and a negative one means that the step gives out energy. Single points in PySCF, in a triple-zeta basis with diffuse functions (quadruple zeta for CCSD(T)), on ωB97X-D3(BJ) structures, with a shared spin–orbit shift and, unless the value is vertical, zero-point energy. A member may never have been made. Each ion has the lowest form that any start reached. Other isomers weren't searched for, and may lie lower. Thresholds of attachment aren't checked against measurements."], "members": [{"member": "e⁻ + TiCl(NH2) → TiCl⁻ + NH2", "ωB97M-V": 2.86, "PBE0-D3(BJ)": 2.95, "r²SCAN-D4": 3.05, "B2GP-PLYP-D3(BJ)": 2.92, "CCSD(T)": 2.91}, {"member": "e⁻ + TiCl(NH2)2 → TiCl(NH2)⁻ + NH2", "note": "In the reference determinant of CCSD(T), TiCl(NH2)⁻ is a mixture of spins (⟨S²⟩ is 1.03, against 0.75 for a pure doublet), which makes CCSD(T) and B2GP-PLYP-D3(BJ) less sure.", "ωB97M-V": 3.09, "PBE0-D3(BJ)": 3.26, "r²SCAN-D4": 3.34, "B2GP-PLYP-D3(BJ)": 3.35, "CCSD(T)": 3.26}, {"member": "e⁻ + TiCl(NH2)3 → TiCl(NH2)2⁻ + NH2", "note": "ωB97M-V is 0.40 eV from CCSD(T) for this value, so the main value is unsure. CCSD(T) is unsure, since its triples move it by 0.67 eV for this value. Its own record has more doubts.", "ωB97M-V": 2.85, "PBE0-D3(BJ)": 2.93, "r²SCAN-D4": 3.21, "B2GP-PLYP-D3(BJ)": 3.18, "CCSD(T)": 3.25}], "agreement": {"margin": 0.05, "all methods": {"on_each_member's_sign": {"agree": 3, "disagree": 0}, "on_each_pair's_order": {"agree": 1, "disagree": 0, "too_close_to_tell": 2}}, "PBE0-D3(BJ) against ωB97M-V": {"on_each_member's_sign": {"agree": 3, "disagree": 0}, "on_each_pair's_order": {"agree": 2, "disagree": 0, "too_close_to_tell": 1}, "mean_difference": 0.113, "mean_absolute_difference_as_percent_of_the_mean_size": 3.9, "mean_absolute_difference_in_changes_between_members_as_percent_of_their_mean_size": 37.5}, "r²SCAN-D4 against ωB97M-V": {"on_each_member's_sign": {"agree": 3, "disagree": 0}, "on_each_pair's_order": {"agree": 2, "disagree": 0, "too_close_to_tell": 1}, "mean_difference": 0.267, "mean_absolute_difference_as_percent_of_the_mean_size": 9.1, "mean_absolute_difference_in_changes_between_members_as_percent_of_their_mean_size": 70.8}, "B2GP-PLYP-D3(BJ) against ωB97M-V": {"on_each_member's_sign": {"agree": 3, "disagree": 0}, "on_each_pair's_order": {"agree": 2, "disagree": 0, "too_close_to_tell": 1}, "mean_difference": 0.217, "mean_absolute_difference_as_percent_of_the_mean_size": 7.4, "mean_absolute_difference_in_changes_between_members_as_percent_of_their_mean_size": 112.5}, "CCSD(T) against ωB97M-V": {"on_each_member's_sign": {"agree": 3, "disagree": 0}, "on_each_pair's_order": {"agree": 1, "disagree": 0, "too_close_to_tell": 2}, "mean_difference": 0.207, "mean_absolute_difference_as_percent_of_the_mean_size": 7.0, "mean_absolute_difference_in_changes_between_members_as_percent_of_their_mean_size": 145.8}}}]}